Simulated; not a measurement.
{"formula": "LiBaScBr6", "space_group": "P-31c", "property": "electric field gradients and quadrupole couplings", "method": {"name": "r²SCAN+rVV10", "program": "dft", "known_error": "In our tests on 74 crystals, 83 quadrupole couplings of various elements lay typically 10% from the measured ones, and within 25% four times in five, though small ones can be far off."}, "notes": ["The gradients are for atoms at rest. Vzz is the tensor's principal value of largest size. A coupling is the size of eQVzz/h, for the isotope's tabulated quadrupole moment Q (Stone, IAEA, INDC(NDS)-0833, 2021).", "The remaining notes are on the crystal's structure and ground state.", "The gap of a halide in r²SCAN+rVV10 is typically 25 to 35% too narrow, by our tests."], "structure": {"cell": {"a": 6.969, "c": 13.656}, "sites": [["Li", "2c", "1/3", "2/3", 0.25], ["Ba", "2b", 0, 0, 0], ["Sc", "2d", "2/3", "1/3", 0.25], ["Br", "12i", 0.0067, 0.3755, 0.6378]], "relaxed_in": "r²SCAN+rVV10", "starting_structure": "a calculated one from the Alexandria database"}, "values": {"sites": {"Li": {"Vzz_1e21_V_per_m2": 0.0}, "Ba": {"Vzz_1e21_V_per_m2": -1.9, "asymmetry": 0.0, "isotope": "137Ba", "quadrupole_coupling_size_MHz": 10.9, "highest_NQR_line_MHz": 5.43}, "Sc": {"Vzz_1e21_V_per_m2": -0.21, "asymmetry": 0.0, "isotope": "45Sc", "quadrupole_coupling_size_MHz": 1.12, "highest_NQR_line_MHz": 0.24}, "Br": {"Vzz_1e21_V_per_m2": 11.6, "asymmetry": 0.52, "Vzz_axis": "towards a neighbouring Sc", "isotope": "79Br", "quadrupole_coupling_size_MHz": 86.3, "highest_NQR_line_MHz": 45.0}}}, "ground_state": {"method": "r²SCAN+rVV10", "program": "dft", "energy_above_hull_meV_per_atom": 50, "magnetic_order": "none"}, "notes_on_the_results": {"notes": ["By Löwdin's projections, Br's p orbital along the axis of Vzz holds 1.75 electrons, and the two across it 1.87 each on average. These counts move charge from anions to cations, so they compare only between sites with like neighbours, and to about 0.03 electron. In our tests an imbalance of under 0.2 electron followed the gradient poorly.", "At Li, Vzz is under 0.005 in size, and is counted as zero."]}, "run_times": {"this_property": ["r²SCAN+rVV10 single point with electric field gradients (18 atoms, 75 k-points): 11 s on 16 vCPUs (Intel Xeon).", "r²SCAN+rVV10 single point (18 atoms, 75 k-points): 15 s on 16 vCPUs (Intel Xeon).", "Together these used 6.9 vCPU-minutes."]}}